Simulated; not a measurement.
{"formula": "SrMg5Sb4", "space_group": "P-3m1", "property": "lattice thermal conductivity", "of": {"temperature_K": 300}, "method": {"name": "the phonons' Boltzmann equation with three-phonon, four-phonon and isotope scattering, and wave-like tunnelling between branches, on forces from r²SCAN+rVV10", "program": "The DFT code, phono3py 4.13 and FourPhonon 1.3, with our own scripts for the force constants", "known_error": "In our test of r²SCAN near 300 K on 44 crystals that are bonded in three dimensions, it lay typically 13% above single crystals' measured values and 50% above polycrystals', and one in ten was off by a factor of 2."}, "notes": ["Sr and Mg are ordered here on sites with like surroundings, over which a real sample may mix them at random. The conductivity is the ordered model's. Scattering by disorder is left out, so the disordered alloy's may be several times lower, above all where it mixes unlike masses.", "The conductivity is a mean over directions, for the perfect lattice as it is at 0 K, whether or not that survives to this temperature.", "The force constants were fitted to the forces in 96 randomly displaced supercells, with Born charges found by perturbation theory with r²SCAN.", "The strongest bonds set the cubic forces' share, which says little of a loosely held atom.", "The carriers' medians are weighted by the heat that each mode carries, and that of the free path needn't be the product of the other two. These medians follow whichever modes still carry the heat, so more scattering can raise them.", "Branches are counted from the lowest at each wavevector.", "The phonons' mesh has 845 wavevectors, and a listed mode's share of the heat is that of all its equivalent wavevectors together. The modes nearest Γ also stand for the longer waves that the mesh misses, so their shares, and those of the lowest frequencies, depend on the mesh.", "Tunnelling between branches is in the conductivity, and is left out of the shares of the heat and of the medians.", "An element's sites are numbered in the order in which the structure lists them.", "Wavevectors q are in the reciprocal axes of the conventional cell.", "The values leave out spin–orbit coupling.", "The remaining notes are on the crystal's structure and ground state.", "Without spin–orbit coupling, a narrow gap in r²SCAN+rVV10 of a compound of Sb, Te, Hg or Tl can be too wide as well as too narrow.", "With spin–orbit coupling a gap in r²SCAN+rVV10 is usually too narrow, so it needn't be nearer the real one than the gap without."], "structure": {"cell": {"a": 4.63, "c": 15.051}, "sites": [["Sr", "1a", 0, 0, 0], ["Mg", "1b", 0, 0, 0.5], ["Mg", "2d", "1/3", "2/3", 0.1972], ["Mg", "2d", "1/3", "2/3", 0.6722], ["Sb", "2d", "1/3", "2/3", 0.3914], ["Sb", "2d", "1/3", "2/3", 0.8648]], "relaxed_in": "r²SCAN+rVV10", "starting_structure": "a calculated one, made by putting other elements into a structure from the Materials Project or the Crystallography Open Database and relaxing it with the learned potential PET-OMat"}, "values": {"conductivity_W_per_m_K": 1.5, "conductivity_by_axis_W_per_m_K": {"a": 1.5, "b": 1.5, "c": 1.6}, "isotopically_pure_conductivity_W_per_m_K": 1.5, "conductivity_in_100_nm_grains_W_per_m_K": 1.2, "conductivity_by_axis_within_one_100_nm_grain_W_per_m_K": {"a": 1.2, "b": 1.2, "c": 1.1}, "frequency_below_which_heat_is_carried_in_100_nm_grains_cm-1": {"50%": 61, "90%": 122}, "percent_of_heat_by_the_lowest_three_branches_in_100_nm_grains": 40, "lattice_thermal_diffusivity_mm2_per_s": 1.1, "isochoric_heat_capacity_MJ_per_m3_K": 1.41, "heat_carriers": {"median_free_path_nm": 9.4, "median_speed_km_per_s": 1.9, "median_lifetime_ps": 5.0, "percent_of_heat_capacity_that_carries_half_the_heat": 1.9}, "frequency_below_which_heat_is_carried_cm-1": {"50%": 51, "90%": 103}, "percent_of_heat_by_frequency_cm-1": {"0 to 25": 24, "25 to 50": 24, "50 to 75": 26, "75 to 100": 16, "100 to 125": 3, "125 to 150": 1, "150 to 175": 0, "175 to 200": 0, "200 to 225": 2, "over 225": 4}, "percent_of_heat_by_branch": {"1": 13, "2": 22, "3": 17, "4": 10, "5": 8, "6": 4, "7 to 30": 27}, "modes_that_carry_the_most_heat": [{"branch": 2, "at": "q = (1/13, 0, 1/5)", "equivalent_wavevectors": 6, "frequency_cm-1": 20, "speed_km_per_s": 2.4, "lifetime_ps": 120, "percent_of_heat": 8.9}, {"branch": 1, "at": "q = (1/13, 0, 1/5)", "equivalent_wavevectors": 6, "frequency_cm-1": 18, "speed_km_per_s": 2.2, "lifetime_ps": 99, "percent_of_heat": 6.1}, {"branch": 3, "at": "q = (0, 0, 1/5)", "equivalent_wavevectors": 2, "frequency_cm-1": 19, "speed_km_per_s": 4.3, "lifetime_ps": 84, "percent_of_heat": 5.4}, {"branch": 2, "at": "q = (0, 1/13, 2/5)", "equivalent_wavevectors": 6, "frequency_cm-1": 28, "speed_km_per_s": 2.4, "lifetime_ps": 49, "percent_of_heat": 2.6}, {"branch": 3, "at": "q = (1/13, 0, 0)", "equivalent_wavevectors": 6, "frequency_cm-1": 28, "speed_km_per_s": 4.2, "lifetime_ps": 8.9, "percent_of_heat": 2.5}, {"branch": 3, "at": "q = (0, 1/13, 1/5)", "equivalent_wavevectors": 6, "frequency_cm-1": 33, "speed_km_per_s": 4.0, "lifetime_ps": 8.0, "percent_of_heat": 1.6}, {"branch": 2, "at": "q = (2/13, 0, 2/5)", "equivalent_wavevectors": 6, "frequency_cm-1": 36, "speed_km_per_s": 1.9, "lifetime_ps": 36, "percent_of_heat": 1.1}, {"branch": 5, "at": "q = (0, 0, 2/5)", "equivalent_wavevectors": 2, "frequency_cm-1": 38, "speed_km_per_s": 4.1, "lifetime_ps": 20, "percent_of_heat": 1.1}], "heat_capacity_weighted_anharmonic_linewidth_percent_of_frequency": 4.0, "cubic_forces_at_classical_thermal_displacements_percent_of_harmonic": 22, "four_phonon_percent_of_heat_carrying_phonons_scattering": 14, "tunnelling_percent_of_conductivity": 12}, "ground_state": {"method": "r²SCAN+rVV10", "program": "dft", "energy_above_hull_meV_per_atom": 8, "magnetic_order": "none"}, "notes_on_the_results": {"notes": ["The conductivity would be 16% higher without four-phonon scattering, and 1% higher in the relaxation-time approximation.", "Our own correction for the longest sound waves, which phono3py's mesh samples poorly, gives 9% of the conductivity.", "The grains' walls are taken to scatter every phonon. The conductivity in grains includes 0.18 W/(m K) of tunnelling, which was calculated again with the walls' scattering added to the modes' widths. The values by axis within one grain include tunnelling.", "Tunnelling isn't calculated again for the mean values without four-phonon scattering and with one isotope of each element, but is held at 0.18 W/(m K).", "By the fitted force constants, the lowest optical mode at Γ is 46 cm⁻¹, moving the atoms mostly perpendicular to c, with 85% of its kinetic energy on Sb (60% on Sb1 and 25% on Sb2) and 15% on Mg; and the lowest mode of the waves that double the cell, at A, is 20 cm⁻¹, moving the atoms mostly perpendicular to c, with 69% of its kinetic energy on Sb (47% on Sb2 and 22% on Sb1), 18% on Sr and 13% on Mg. Under 40 cm⁻¹ the fit can be off by tens of cm⁻¹, and can hide a weak instability. A mode can be low because its atoms are heavy, so these shares needn't show which atom is held most loosely.", "A separate calculation of its harmonic spectrum, by frozen waves, found no imaginary mode at its own wavevectors."]}, "run_times": {"this_property": ["Drawing of randomly displaced supercells: 1 s on 4 vCPUs (AMD EPYC).", "r²SCAN+rVV10 single point, 98 runs: from 6 s (40 atoms, 4 k-points) to 34 s (50 atoms, 20 k-points) on 16 vCPUs, summing to 18 min.", "r²SCAN+rVV10 single point, 2 runs (30 atoms, 4 k-points): 14 to 15 s each on 4 vCPUs (AMD EPYC).", "r²SCAN DFPT permittivity and Born charges with their ground state (10 atoms, 72 k-points, 400-point k-mesh for the density and further k-points of its own for the field's response): 54 s on 16 vCPUs (AMD EPYC).", "phono3py and FourPhonon, phonon Boltzmann transport with three-phonon scattering and randomly sampled four-phonon processes, after a fit of force constants to given forces (10 atoms, 845 three-phonon q-points): 3.0 min on 16 vCPUs (Intel Xeon).", "Together these used 6.0 vCPU-hours."]}}